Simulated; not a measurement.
{"formula": "C22H10Cl6", "space_group": "P-1", "property": "Bader charges", "method": {"name": "r²SCAN+rVV10, with Bader's analysis of the density", "program": "our DFT code", "known_error": "In our tests on over 100 crystals, our DFT code's and VASP's mean charges of an element differed by 0.01 e in the median, and by about 0.3 e at most, in perchlorates, where our DFT code's match a calculation with all the electrons."}, "notes": ["Sites are numbered by element in the order of the structure's list, and are given only where an element's atoms differ by 0.05 e or more.", "A Bader charge is not an oxidation state: in a salt it's usually smaller, and in an alloy it also counts how the atoms share the space.", "Our own script averages the atoms' charges, and gives any maximum of the density on a bond between two like atoms of a non-metal or metalloid to those atoms.", "The remaining notes are on the crystal's structure and ground state.", "In a crystal of molecules, the gap in r²SCAN+rVV10 was typically 35 to 45% narrower than by G₀W₀ in our tests."], "structure": {"cell": {"a": 7.179, "b": 8.436, "c": 15.565, "alpha": 85.88, "beta": 77.38, "gamma": 90.2}, "sites": [["C", "2i", -0.0137, 0.2452, 0.0993], ["C", "2i", 0.018, 0.0311, 0.4091], ["C", "2i", 0.03, 0.1223, 0.5519], ["C", "2i", 0.0404, 0.4411, 0.9717], ["C", "2i", 0.0453, 0.1539, 0.4612], ["C", "2i", 0.0553, 0.2824, 0.0068], ["C", "2i", 0.0924, 0.6421, 0.8464], ["C", "2i", 0.1077, 0.4815, 0.8796], ["C", "2i", 0.1366, 0.1682, 0.9496], ["C", "2i", 0.185, 0.3627, 0.8249], ["C", "2i", 0.1976, 0.2079, 0.8597], ["C", "2i", 0.3898, 0.6646, 0.4618], ["C", "2i", 0.4011, 0.6981, 0.3721], ["C", "2i", 0.4198, 0.7535, 0.6065], ["C", "2i", 0.4219, 0.6182, 0.0551], ["C", "2i", 0.4298, 0.783, 0.5141], ["C", "2i", 0.4314, 0.4619, 0.0903], ["C", "2i", 0.4577, 0.8707, 0.6562], ["C", "2i", 0.4507, 0.8496, 0.3327], ["C", "2i", 0.4809, 0.9388, 0.4741], ["C", "2i", 0.4923, 0.6565, 0.9649], ["C", "2i", 0.4919, 0.9719, 0.3822], ["H", "2i", -0.0022, 0.1234, 0.1251], ["H", "2i", 0.1427, 0.6721, 0.7762], ["H", "2i", 0.1521, 0.048, 0.9765], ["H", "2i", 0.2363, 0.3927, 0.7547], ["H", "2i", 0.2559, 0.117, 0.8161], ["H", "2i", 0.347, 0.5466, 0.4923], ["H", "2i", 0.3683, 0.6061, 0.3323], ["H", "2i", 0.3825, 0.6338, 0.6362], ["H", "2i", 0.4506, 0.8466, 0.7263], ["H", "2i", 0.4546, 0.875, 0.2631], ["Cl", "2i", 0.0487, 0.0678, 0.2974], ["Cl", "2i", 0.0731, 0.2697, 0.6154], ["Cl", "2i", 0.09, 0.3441, 0.4149], ["Cl", "2i", 0.32, 0.7609, 0.1222], ["Cl", "2i", 0.3507, 0.4146, 0.2008], ["Cl", "2i", 0.4908, 0.8493, 0.9227]], "relaxed_in": "r²SCAN+rVV10", "starting_structure": "a measured one from the Crystallography Open Database"}, "values": {"mean_charges_e": {"C": 0.02, "H": 0.05, "Cl": -0.18}, "charges_of_unlike_sites_e": {"C1": -0.04, "C2": 0.17, "C3": 0.17, "C4": -0.02, "C5": 0.17, "C6": -0.01, "C7": -0.03, "C8": -0.01, "C9": -0.04, "C10": -0.03, "C11": -0.03, "C12": -0.04, "C13": -0.04, "C14": -0.04, "C15": 0.17, "C16": -0.01, "C17": 0.17, "C18": -0.04, "C19": -0.04, "C20": -0.02, "C21": 0.17, "C22": -0.01}, "mean_basin_volumes_Å3": {"C": 9.9, "H": 6.8, "Cl": 28.3}}, "ground_state": {"method": "r²SCAN+rVV10", "program": "our DFT code", "energy_above_hull_meV_per_atom": 197, "magnetic_order": "none"}, "notes_on_the_results": {"notes": ["The remaining notes are on the crystal's structure and ground state.", "Its volume ends 5% smaller than in the measured structure from which it began. The calculation leaves out thermal and zero-point expansion."]}, "run_times": {"this_property": ["Our DFT code, r²SCAN+rVV10 single point with Bader charges (76 atoms, 50 k-points): 30 s on 16 vCPUs (AMD EPYC)."]}}